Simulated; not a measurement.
{"series": "O on As in BAs", "what_changes": "the dopant's concentration, and with it the shape of its ordered array", "about": "These values are gathered from the members' own records, and the series may have further members that aren't given here. A pair of members is compared in the methods that have both. The methods disagree on it if two put it in opposite orders, each by more than any stated margin, and it's otherwise too close to tell if one is within that margin. Signs are counted likewise. A percentage is null where the mean size is within the margin. Agreement between methods doesn't show that they're right.", "quantities": [{"quantity": "free electrons for each dopant, with holes negative", "methods_and_checks": ["Plane-wave PAW calculations in VASP 6.6.1 (our patched build) of ordered supercells with the undoped lattice, on r²SCAN's structures (with rVV10 in a layered host), with no spin–orbit coupling. Our own script unfolds their bands onto the host's."], "members": [{"member": "1.56% of the As sites (5.7×10²⁰ cm⁻³)", "note": "It lowers its site's symmetry to the point group mm2. Another site or form lies close, and the other methods might prefer it. In r²SCAN, TASK and LAK it has a moment. In r²SCAN and LAK a band edge isn't well defined. In TASK other states lie between the host's edges, so the cell's own gap is narrower.", "r²SCAN": 0.0, "TASK": 0.0, "LAK": 0.0}, {"member": "3.12% of the As sites (1.1×10²¹ cm⁻³)", "note": "It lowers its site's symmetry to the point group mm2. Another site or form lies close, and the other methods might prefer it. In HSE06, r²SCAN, TASK and LAK it has a moment. In HSE06, r²SCAN and LAK a band edge isn't well defined. In TASK other states lie between the host's edges, so the cell's own gap is narrower.", "HSE06": 0.0, "r²SCAN": 0.0, "TASK": 0.0, "LAK": 0.0}, {"member": "6.25% of the As sites (2.3×10²¹ cm⁻³)", "note": "It lowers its site's symmetry to the point group mm2. In HSE06, r²SCAN, TASK and LAK it has a moment. In HSE06, r²SCAN, TASK and LAK a band edge isn't well defined.", "HSE06": 0.0, "r²SCAN": 0.0, "TASK": 0.0, "LAK": 0.0}], "agreement": {"margin": 0.15, "all methods": {"on_each_member's_sign": {"agree": 0, "disagree": 0, "too_close_to_tell": 3}, "on_each_pair's_order": {"agree": 0, "disagree": 0, "too_close_to_tell": 3}}, "TASK against r²SCAN": {"on_each_member's_sign": {"agree": 0, "disagree": 0, "too_close_to_tell": 3}, "on_each_pair's_order": {"agree": 0, "disagree": 0, "too_close_to_tell": 3}, "mean_difference": 0.0, "mean_absolute_difference_as_percent_of_the_mean_size": null, "mean_absolute_difference_in_changes_between_members_as_percent_of_their_mean_size": null}, "LAK against r²SCAN": {"on_each_member's_sign": {"agree": 0, "disagree": 0, "too_close_to_tell": 3}, "on_each_pair's_order": {"agree": 0, "disagree": 0, "too_close_to_tell": 3}, "mean_difference": 0.0, "mean_absolute_difference_as_percent_of_the_mean_size": null, "mean_absolute_difference_in_changes_between_members_as_percent_of_their_mean_size": null}, "HSE06 against r²SCAN": {"on_each_member's_sign": {"agree": 0, "disagree": 0, "too_close_to_tell": 2}, "on_each_pair's_order": {"agree": 0, "disagree": 0, "too_close_to_tell": 1}, "mean_difference": 0.0, "mean_absolute_difference_as_percent_of_the_mean_size": null, "mean_absolute_difference_in_changes_between_members_as_percent_of_their_mean_size": null}}}, {"quantity": "the gap between the cell's own filled and empty bands, at the undoped lattice, in eV", "methods_and_checks": ["Plane-wave PAW calculations in VASP 6.6.1 (our patched build) of ordered supercells with the undoped lattice, on r²SCAN's structures (with rVV10 in a layered host), with no spin–orbit coupling. Our own script unfolds their bands onto the host's. It's over the k-points that were run, and counts the dopant's own bands. It's negative where they overlap, and isn't given where the carriers are clearly free or a band is partly filled."], "members": [{"member": "1.56% of the As sites (5.7×10²⁰ cm⁻³)", "note": "It lowers its site's symmetry to the point group mm2. Another site or form lies close, and the other methods might prefer it. In r²SCAN, TASK and LAK it has a moment. In r²SCAN and LAK a band edge isn't well defined. In TASK other states lie between the host's edges, so the cell's own gap is narrower.", "r²SCAN": 0.289, "TASK": 0.272, "LAK": 0.302}, {"member": "3.12% of the As sites (1.1×10²¹ cm⁻³)", "note": "It lowers its site's symmetry to the point group mm2. Another site or form lies close, and the other methods might prefer it. In HSE06, r²SCAN, TASK and LAK it has a moment. In HSE06, r²SCAN and LAK a band edge isn't well defined. In TASK other states lie between the host's edges, so the cell's own gap is narrower.", "HSE06": 0.515, "r²SCAN": 0.213, "TASK": 0.19, "LAK": 0.236}, {"member": "6.25% of the As sites (2.3×10²¹ cm⁻³)", "note": "It lowers its site's symmetry to the point group mm2. In HSE06, r²SCAN, TASK and LAK it has a moment. In HSE06, r²SCAN, TASK and LAK a band edge isn't well defined.", "HSE06": 0.442, "r²SCAN": 0.2, "TASK": 0.167, "LAK": 0.213}], "agreement": {"margin": 0.01, "all methods": {"on_each_member's_sign": {"agree": 3, "disagree": 0}, "on_each_pair's_order": {"agree": 3, "disagree": 0}}, "TASK against r²SCAN": {"on_each_member's_sign": {"agree": 3, "disagree": 0}, "on_each_pair's_order": {"agree": 3, "disagree": 0}, "mean_difference": -0.0243, "mean_absolute_difference_as_percent_of_the_mean_size": 10.4, "mean_absolute_difference_in_changes_between_members_as_percent_of_their_mean_size": 18.0}, "LAK against r²SCAN": {"on_each_member's_sign": {"agree": 3, "disagree": 0}, "on_each_pair's_order": {"agree": 3, "disagree": 0}, "mean_difference": 0.0163, "mean_absolute_difference_as_percent_of_the_mean_size": 7.0, "mean_absolute_difference_in_changes_between_members_as_percent_of_their_mean_size": 11.2}, "HSE06 against r²SCAN": {"on_each_member's_sign": {"agree": 2, "disagree": 0}, "on_each_pair's_order": {"agree": 1, "disagree": 0}, "mean_difference": 0.272, "mean_absolute_difference_as_percent_of_the_mean_size": 131.7, "mean_absolute_difference_in_changes_between_members_as_percent_of_their_mean_size": 461.5}}}, {"quantity": "the change in the gap between the host's band edges, at the undoped lattice, in eV", "methods_and_checks": ["Plane-wave PAW calculations in VASP 6.6.1 (our patched build) of ordered supercells with the undoped lattice, on r²SCAN's structures (with rVV10 in a layered host), with no spin–orbit coupling. Our own script unfolds their bands onto the host's. None of these functionals has the carriers' dynamical screening, which narrows a real doped crystal's gap, and only the hybrid has part of their exchange. The gap's narrowing by carriers missed our check: for Si in β-Ga₂O₃ and Zn in GaAs, HSE06 gave only about 12% of that inferred from measurements, and the meta-GGAs about 5%. For 11 isovalent dopants in tetrahedral hosts and In₂O₃, HSE06's change of gap, with the lattice free, always had the measured sign, and a median error of 0.02 eV, or 18% (15 to 34% in the meta-GGAs). It missed our check on the differences between one host's dopants. The array's shape matters. For 147 dopants in two shapes of cell, scaled to one concentration, r²SCAN's change of gap differed by a median of 0.012 eV (28% of it), and for one in ten by over 0.04 eV, or more than its own size. The edges are the host's own, at Γ and at 0.80 of the way from Γ to X, and each is the mean of any states that the dopant splits, at one k-point of the cell. Its own states, a split-off one or another valley may lie further into the gap."], "members": [{"member": "1.56% of the As sites (5.7×10²⁰ cm⁻³)", "note": "It lowers its site's symmetry to the point group mm2. Another site or form lies close, and the other methods might prefer it. In r²SCAN, TASK and LAK it has a moment. In r²SCAN and LAK a band edge isn't well defined. In TASK other states lie between the host's edges, so the cell's own gap is narrower.", "TASK": 0.059}, {"member": "3.12% of the As sites (1.1×10²¹ cm⁻³)", "note": "It lowers its site's symmetry to the point group mm2. Another site or form lies close, and the other methods might prefer it. In HSE06, r²SCAN, TASK and LAK it has a moment. In HSE06, r²SCAN and LAK a band edge isn't well defined. In TASK other states lie between the host's edges, so the cell's own gap is narrower.", "TASK": 0.176}, {"member": "6.25% of the As sites (2.3×10²¹ cm⁻³)", "note": "It lowers its site's symmetry to the point group mm2. In HSE06, r²SCAN, TASK and LAK it has a moment. In HSE06, r²SCAN, TASK and LAK a band edge isn't well defined."}]}, {"quantity": "the change in the gap once the lattice is free, in eV", "methods_and_checks": ["Plane-wave PAW calculations in VASP 6.6.1 (our patched build) of ordered supercells with the undoped lattice, on r²SCAN's structures (with rVV10 in a layered host), with no spin–orbit coupling. Our own script unfolds their bands onto the host's. None of these functionals has the carriers' dynamical screening, which narrows a real doped crystal's gap, and only the hybrid has part of their exchange. The gap's narrowing by carriers missed our check: for Si in β-Ga₂O₃ and Zn in GaAs, HSE06 gave only about 12% of that inferred from measurements, and the meta-GGAs about 5%. For 11 isovalent dopants in tetrahedral hosts and In₂O₃, HSE06's change of gap, with the lattice free, always had the measured sign, and a median error of 0.02 eV, or 18% (15 to 34% in the meta-GGAs). It missed our check on the differences between one host's dopants. The array's shape matters. For 147 dopants in two shapes of cell, scaled to one concentration, r²SCAN's change of gap differed by a median of 0.012 eV (28% of it), and for one in ten by over 0.04 eV, or more than its own size. The edges are the host's own, at Γ and at 0.80 of the way from Γ to X, and each is the mean of any states that the dopant splits, at one k-point of the cell. Its own states, a split-off one or another valley may lie further into the gap. To that is added the undoped host's change of gap, in r²SCAN, under the strain that would free the doped cell."], "members": [{"member": "1.56% of the As sites (5.7×10²⁰ cm⁻³)", "note": "It lowers its site's symmetry to the point group mm2. Another site or form lies close, and the other methods might prefer it. In r²SCAN, TASK and LAK it has a moment. In r²SCAN and LAK a band edge isn't well defined. In TASK other states lie between the host's edges, so the cell's own gap is narrower.", "TASK": 0.058}, {"member": "3.12% of the As sites (1.1×10²¹ cm⁻³)", "note": "It lowers its site's symmetry to the point group mm2. Another site or form lies close, and the other methods might prefer it. In HSE06, r²SCAN, TASK and LAK it has a moment. In HSE06, r²SCAN and LAK a band edge isn't well defined. In TASK other states lie between the host's edges, so the cell's own gap is narrower.", "TASK": 0.173}, {"member": "6.25% of the As sites (2.3×10²¹ cm⁻³)", "note": "It lowers its site's symmetry to the point group mm2. In HSE06, r²SCAN, TASK and LAK it has a moment. In HSE06, r²SCAN, TASK and LAK a band edge isn't well defined."}]}, {"quantity": "the lattice's mean linear strain over the dopants' density, in Å³", "methods_and_checks": ["r²SCAN in VASP 6.6.1 (our patched build): the stress of an ordered supercell, relaxed at the undoped lattice, over the host's stiffness. Against measured lattices, for 17 dopants in Si, Ge, diamond, GaAs, GaSb and two oxides, the median error in the strain over the dopants' density was 0.25 Å³, or 9%, with every sign right, which passed our check. In those oxides, Nb's in SrTiO₃ was 1% too large, and Sn's in In₂O₃ 37% too small. It has no layered host."], "members": [{"member": "1.56% of the As sites (5.7×10²⁰ cm⁻³)", "note": "It lowers its site's symmetry to the point group mm2. Another site or form lies close, and the other methods might prefer it. In r²SCAN, TASK and LAK it has a moment. In r²SCAN and LAK a band edge isn't well defined. In TASK other states lie between the host's edges, so the cell's own gap is narrower.", "r²SCAN": -0.74}, {"member": "3.12% of the As sites (1.1×10²¹ cm⁻³)", "note": "It lowers its site's symmetry to the point group mm2. Another site or form lies close, and the other methods might prefer it. In HSE06, r²SCAN, TASK and LAK it has a moment. In HSE06, r²SCAN and LAK a band edge isn't well defined. In TASK other states lie between the host's edges, so the cell's own gap is narrower.", "r²SCAN": -0.78}, {"member": "6.25% of the As sites (2.3×10²¹ cm⁻³)", "note": "It lowers its site's symmetry to the point group mm2. In HSE06, r²SCAN, TASK and LAK it has a moment. In HSE06, r²SCAN, TASK and LAK a band edge isn't well defined.", "r²SCAN": -0.86}]}]}